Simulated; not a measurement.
{"formula": "SiC", "space_group": "P6_3mc", "property": "point defect", "of": {"defect": "C on Si's site", "site": ["Si", "2b", "1/3", "2/3", 0.4376]}, "method": {"name": "r²SCAN supercell at one k-point, searched from several starting structures in PBEsol, corrected for its size, and set against HSE06's band edges", "program": "VASP 6.6.1, with our DFT code for the band edges and the permittivity, and pydefect 0.10.1 for the correction", "known_error": "This sort of defect wasn't checked systematically, but donors' levels deeper than 0.1 eV were 0.4 eV from measured ones on average, and anion vacancies' 0.6 eV; formation energies were 0.5 eV off for Schottky and Frenkel pairs, nearly all in halides, and a like calculation of neutral oxygen vacancies was 0.8 eV off."}, "notes": ["An electron that might trap itself beside it wasn't sought. Only the nearest neighbours are listed, so longer bonds may be left out.", "The remaining notes are on the crystal's structure and ground state.", "The gap in r²SCAN is typically 20 to 30% too narrow, by our tests."], "caution": "Some of these results are doubtful; see the notes after them.", "structure": {"cell": {"a": 3.078, "c": 40.289}, "sites": [["Si", "2a", 0, 0, 0], ["Si", "2a", 0, 0, 0.125], ["Si", "2a", 0, 0, 0.2501], ["Si", "2b", "1/3", "2/3", 0.0625], ["Si", "2b", "1/3", "2/3", 0.3125], ["Si", "2b", "1/3", "2/3", 0.4376], ["Si", "2b", "1/3", "2/3", 0.6876], ["Si", "2b", "1/3", "2/3", 0.8751], ["C", "2a", 0, 0, 0.0469], ["C", "2a", 0, 0, 0.1719], ["C", "2a", 0, 0, 0.297], ["C", "2b", "1/3", "2/3", 0.1095], ["C", "2b", "1/3", "2/3", 0.3594], ["C", "2b", "1/3", "2/3", 0.4844], ["C", "2b", "1/3", "2/3", 0.7346], ["C", "2b", "1/3", "2/3", 0.9221]], "relaxed_in": "r²SCAN", "starting_structure": "a calculated one from the Materials Project"}, "values": {"stable_charges": null, "transition_levels": null, "formation_energy_with_fermi_level_at_valence_band_top_eV": null, "formation_energy_with_fermi_level_in_mid_gap_eV": null}, "ground_state": {"method": "r²SCAN", "program": "our DFT code", "energy_above_hull_meV_per_atom": 0, "magnetic_order": "none"}, "notes_on_the_results": {"notes": ["Charges from +2 to −2 were calculated, in a supercell of 288 atoms whose images lie 9.2 Å apart. There, at one mean-value k-point, away from Γ, VASP relaxed 17 defect structures with PBEsol, and then, with r²SCAN, the best at each charge that the defect held. A relaxation stops, often at its first step in the second functional, once it is predicted to gain under 4 meV more in the first or 8 meV in the second, and that gain is counted. One that runs out of steps may have up to 50 meV left. The size correction (after Kumagai and Oba) uses a static permittivity of 9.8 to 10.3 by axis. Of three sites it is on the one that is lowest at a charge of 0, by 0.03 and 0.05 eV in PBEsol. Its other charges were started only there, and on another site its levels may differ. Of the eight sites that Si has, only three were calculated.", "The band edges are HSE06's, by our DFT code, 2.9 eV apart. Aligned by the mean electrostatic potential, HSE06's valence-band top lies 0.49 eV below r²SCAN's, and its conduction-band bottom 0.03 eV above r²SCAN's, whose gap is 2.35 eV with the supercell's settings. Unless it is said below, a deep level stays put while those edges move, so its depth changes by that edge's shift.", "The defect's levels aren't settled, since at a charge of +2 and −2 a run didn't finish or didn't settle.", "The study goes on without counting those runs of the defect, so none of the numbers below is settled. That leaves no calculated state at a charge of +2 and −2, though one there may be stable. It may lie far lower, so any formation energy below may be far too high, and any charge beyond those that were calculated is a guess. The states that are counted give no level in the gap.", "At a charge of 0, it has 4 C at 1.66 to 1.68 Å, where Si had 4 C at 1.89 Å.", "Formation energy, not settled: 3.38 eV with the Fermi level in mid-gap (3.38 eV at the valence-band top and 3.38 eV at the conduction-band bottom), under the conditions of growth that favour the defect most, with chemical potentials, counted from the elements at 0 K, of 0.00 eV for C and −0.60 eV for Si, in equilibrium with elemental C. Under the conditions that favour it least, it costs 1.20 eV more.", "At a charge of +2 and −2 at least one starting structure didn't settle, or rearranged the whole cell, and is left out.", "The remaining notes are on the crystal's structure and ground state.", "One structure of this formula that might lie lower, SiC (a second form in space group R3m, with 98 atoms in its primitive cell), went uncalculated, so the energy above the hull may be too low."]}, "run_times": {"this_property": ["Our DFT code, r²SCAN single point (32 atoms, 64 k-points): 8 s on 4 vCPUs (AMD EPYC).", "Our DFT code, HSE06 single point (32 atoms, 64 k-points): 62 s on 16 vCPUs (AMD EPYC).", "Our DFT code, r²SCAN single point with band energies (32 atoms, 100 k-points, bands at 4 k-points): 11 s on 4 vCPUs (AMD EPYC).", "Our DFT code, r²SCAN DFPT Γ-point phonons, permittivity and Born charges with their ground state (32 atoms, 64 k-points, further k-points of its own for the field's response): 94 s on 16 vCPUs (AMD EPYC).", "pydefect, finite-size charge corrections, 12 runs: 3 to 13 s each on 4 vCPUs, summing to 78 s.", "Its runs, timed or not, include those on the perfect crystal, and any on an element, but not those behind its hull of competing phases."]}}